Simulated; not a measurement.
{"formula": "CdTe", "space_group": "P6_3mc", "property": "point defect", "of": {"defect": "I on Te's site"}, "method": {"name": "r²SCAN+rVV10 supercell at one k-point, searched from several starting structures in PBEsol, corrected for its size, and set against HSE06's band edges", "program": "VASP 6.6.1, with our DFT code for the band edges and the permittivity, and pydefect 0.10.1 for the correction", "known_error": "Twenty donors' levels were 0.15 eV from measured ones on average, but the seven deeper than 0.1 eV were 0.4 off and the worst 1.4; formation energies were 0.5 eV off for Schottky and Frenkel pairs, nearly all in halides, and a like calculation of neutral oxygen vacancies was 0.8 eV off."}, "notes": ["Charges from +1 to −1 were calculated, in a supercell of 48 atoms whose images lie 11.9 Å apart. There, at one mean-value k-point, away from Γ, VASP relaxed nine defect structures with PBEsol, and then, with r²SCAN+rVV10, the best at each charge that the defect held. A relaxation stops, often at its first step in the second functional, once it is predicted to gain under 4 meV more in the first or 8 meV in the second, and that gain is counted. One that runs out of steps may have up to 50 meV left. The size correction (after Kumagai and Oba) uses a static permittivity of 10.0 to 10.4 by axis.", "Only the nearest neighbours are listed, so longer bonds may be left out.", "The remaining notes are on the crystal's structure and ground state.", "The gap in r²SCAN+rVV10 is typically 20 to 30% too narrow, by our tests.", "With spin–orbit coupling a gap in r²SCAN+rVV10 is usually too narrow, so it needn't be nearer the real one than the gap without."], "caution": "Some of these results are doubtful; see the notes after them.", "values": {"host_band_gap_eV": 1.61, "stable_charges": [1, 0], "transition_levels": [{"charges": "+1/0", "above_valence_band_eV": 1.6, "below_conduction_band_eV": 0.02, "kind": "shallow donor"}], "formation_energy_with_fermi_level_at_valence_band_top_eV": {"+1": -0.69, "0": 0.91, "-1": 3.09}, "formation_energy_with_fermi_level_in_mid_gap_eV": 0.12, "growth_for_these_energies": {"favours_the_defect": "most", "chemical_potentials_from_elements_at_0_K_eV": {"I": -1.06, "Te": -1.03}, "in_equilibrium_with": ["elemental Cd", "I₂ gas at 1000 K and 1 bar"]}}, "measured": ["Measured on CdTe (F-43m): defect level below the conduction band 0.0148 eV (for I, donor, Te site, Hall effect).", "Measured on CdTe (F-43m): defect level below the conduction band 14 meV, or 0.014 eV (for I, donor, Te site, photoluminescence).", "Measured on CdTe (F-43m): defect level below the conduction band 0.014 eV (for I, donor, Te site, photoluminescence).", "Measured on CdTe (F-43m): defect level below the conduction band 14.8 meV (for I, donor, Te site, Hall effect).", "Measured on CdTe (F-43m): defect level below the conduction band 14.8 meV, or 0.0148 eV (for I, donor, Te site, Hall effect).", "Measured on CdTe (F-43m): defect level below the conduction band 14 meV (for I, donor, Te site, photoluminescence)."], "structure": {"cell": {"a": 4.605, "c": 7.55}, "sites": [["Cd", "2b", "1/3", "2/3", 0], ["Te", "2b", "1/3", "2/3", 0.3742]], "relaxed_in": "r²SCAN+rVV10", "starting_structure": "a calculated one from the Materials Project"}, "ground_state": {"method": "r²SCAN+rVV10", "program": "our DFT code", "energy_above_hull_meV_per_atom": 0, "magnetic_order": "none"}, "notes_on_the_results": {"notes": ["Aligned by the mean electrostatic potential, HSE06's valence-band top lies 0.22 eV below r²SCAN+rVV10's, and its conduction-band bottom 0.18 eV above r²SCAN+rVV10's, whose gap is 1.21 eV with the supercell's settings. These values leave out spin–orbit coupling, which narrows the ground state's gap by 0.26 eV. Unless it is said below, a deep level stays put while those edges move, so its depth changes by that edge's shift.", "The level (+1/0) is shallow: no deeper state of its electron was found by a search that began in PBEsol, and a hydrogen-like model with a calculated band mass of 0.11 free-electron masses binds it by roughly 0.015 eV. No negative state was found to be stable in the gap (though the crossing (+1/−1) lies only 0.28 eV inside the conduction band).", "At a charge of +1, it has 4 Cd at 3.03 to 3.07 Å, where Te had 4 Cd at 2.82 Å.", "At a charge of −1 it or the atoms near it can rearrange, but the best such structure that was found misses being stable by 0.57 eV where it comes nearest: it has 3 Cd at 2.89 to 3.15 Å, where Te had 4 Cd at 2.82 Å (of which 1 Cd is now 3.58 Å away), and lies 1.0 Å off the site, and one Cd atom has moved 1.3 Å off its site.", "At a charge of −1 the extra electrons spread widely from each of the search's usual starting structures that settled in PBEsol, whose conduction band lies too low. So four distorted starting structures were relaxed again at a k-point where that band lies 0.49 eV higher. The lowest structure that kept those electrons localised was relaxed in r²SCAN+rVV10 at the usual k-point, and kept them there too.", "I₂ is taken as no richer than at 1000 K and 1 bar, and all else is at 0 K. With the Fermi level less than 0.69 eV above the valence-band top its energy is below zero, so it would form until it had pushed the Fermi level back.", "Another form of this crystal is 3 meV per atom lower, so this one may be unstable to a distortion that this supercell can't hold."]}, "run_times": {"this_property": ["Our DFT code, r²SCAN single point, 2 runs (4 atoms): 6 s (75 k-points) and 7 s (320 k-points) on 4 vCPUs (AMD EPYC).", "Our DFT code, r²SCAN single point with band energies, 3 runs (4 atoms): from 6 s (75 k-points, bands at 3 k-points) to 10 s (75 k-points, bands at 60 k-points) on 4 vCPUs, summing to 22 s.", "Our DFT code, HSE06 single point (4 atoms, 144 k-points): 20 s on 16 vCPUs (AMD EPYC).", "Our DFT code, r²SCAN DFPT Γ-point phonons, permittivity and Born charges with their ground state (4 atoms, 196 k-points, 600-point k-mesh for the density and further k-points of its own for the field's response): 91 s on 4 vCPUs (AMD EPYC).", "pydefect, finite-size charge corrections, 9 runs: 2 to 3 s each on 4 vCPUs, summing to 23 s.", "Its runs, timed or not, include those on the perfect crystal, and any on an element, but not those behind its hull of competing phases."]}}